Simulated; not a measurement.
{"step": "CH2CHCHC* → CHCHCHC* + H*", "face": "Al₃Ti(110)", "about": "Part of a network of reactions for the thermal atomic layer deposition of Al3Ti on itself. The slab was cut from the crystal at rev-vdW-DF2's lattice (a = 3.833, c = 8.610 Å), and is 8.1 Å thick, with its lowest 57% of atoms held and Al outermost. In rev-vdW-DF2 it had the lowest surface energy of 23 endings of 9 low-index faces that aren't polar, each in its smallest cell, at chemical potentials midway between those of the film's equilibria with its two neighbouring solids. In rev-vdW-DF2's tests of this slab with Cl, CO and an adatom, a finer k-mesh than the energies' moved an energy of adsorption by up to 0.03 eV (1.9%), a wider cell (where the site was the same) by 0.007 eV (0.5%), and more held layers by 0.07 eV (4.5%), where the percentages are of those energies' mean size.", "method": "Plane-wave PAW DFT in our DFT code. rev-vdW-DF2 made the structures and vibrations, from starts that learned potentials proposed, and r²SCAN+rVV10, optB88-vdW and RPBE are single points on those structures. optB88-vdW is close kin to rev-vdW-DF2, so their agreement shows little, and RPBE has no dispersion, so it binds large fragments too weakly. A star marks what is adsorbed. Each fragment is alone in its cell on a clean face, where a film that grows is crowded and rough. Energies are electronic, with no zero-point energy unless they say so. The slab is Al66Ti18, with its lowest 48 atoms held, in a cell of 1.40 nm² by 25 Å, with a dipole correction. Its k-mesh is 2×2 shifted for structures and 3×3 shifted for energies, which are extrapolated from a Gaussian smearing of 0.2 eV. Each energy had a search for lower electronic states. rev-vdW-DF2's also tested for a magnet, and the other methods have spin only where it found one. Wavenumbers are with the slab held still, so by the reduced mass the stretch of a bond to one of its atoms is too low, by up to about half where that atom is much the lighter. Reactants and products are each at their lowest found, and apart, from runs that aren't among those timed here. Atoms count as bonded within 1.22 times the sum of their covalent radii plus 0.1 Å, and hollows of different stacking aren't told apart.", "search": "The learned potential PET-MAD began 18 scans and 40 guesses with the bonds half made, and refined the lowest, which it also tried at 24 other places. Another learned potential climbed from 32 copies of the lowest tops. DFT tried 4 of the lowest paths, and a lower one may exist. Moves between sites and conformers are taken to be faster than the step. One calculator jumped between all these structures, which is the likely cause of any warning on its trajectory's energy.", "known_errors": ["Against 15 barriers of small molecules on Ru, Rh, Ir and NiAl, derived from measurements (three are those of functionals that match molecular beams, one of them RPBE), the mean absolute error was 0.41 eV (46% of the mean size) in rev-vdW-DF2, 0.50 (55%) in r²SCAN+rVV10, 0.35 (39%) in optB88-vdW and 0.16 (18%) in RPBE. On average rev-vdW-DF2 put the 7 from the gas 0.56 eV (77%) too low, the 5 splittings on the surface 0.29 eV (31%) too low and the 3 recombinations 0.28 eV (22%) too high. In rev-vdW-DF2, 29 differences between them of over 0.2 eV (0.87 on average) were 58% off, and 86% had the right sign. So rev-vdW-DF2 missed our pass mark (0.2 eV and 25%, with differences under 50% off and 85% right in sign). RPBE met it. Trends between faces are barely tested. No measured case had a halogen, a precursor or a large ligand, or was on Mo or a silicide.", "A random 162 steps were searched again on PET-MAD alone, about three times as hard and from another seed. In rev-vdW-DF2 its top was over 0.1 eV lower (about 14% of a typical barrier) in 24, and that much higher in 11. Only 10 of the lower ones were converged saddles that lead to the products, and those were at most 0.5 eV lower.", "As a test of the program alone, VASP made r²SCAN+rVV10 single points on the same structures for 1099 steps of smaller fragments without spin. Its barriers differed from our DFT code's by a mean 0.004 eV (0.6% of their mean size), and by at most 0.03."], "outcome": "The top is a saddle that was converged on DFT's forces, with a negative curvature along its mode. DFT relaxations from its two sides gave the structures before and after it. Those could stop at 0.05 eV/Å, so either may be a shelf and no true minimum.", "top_above_the_reactants_eV": {"rev-vdW-DF2": 1.39, "r²SCAN+rVV10": 1.44, "optB88-vdW": 1.38, "RPBE": 1.32, "range": "0.12 eV, 9% of their mean size (0.06 eV without RPBE)"}, "reaction_energy_eV": {"rev-vdW-DF2": 0.08, "r²SCAN+rVV10": 0.08, "optB88-vdW": 0.05, "RPBE": 0.11, "range": "0.06 eV, of values near zero (0.03 eV without RPBE)", "signs": "agree"}, "rates": {"about": "By transition-state theory, at kT/h over the highest in free energy of the top and the two sides, with no tunnelling, diffusion or count of equivalent paths. Where two fragments meet, a constant is per site, and is to be multiplied by both coverages. The adsorbate's atoms vibrate harmonically on a rigid slab, with imaginary modes and those under 50 cm⁻¹ raised to that, which understates the entropy of what is loosely bound.", "°C": [200, 300, 400], "forward": {"rev-vdW-DF2_zero_point_change_to_the_top_eV": -0.18, "rev-vdW-DF2_prefactor_over_the_top_at_300_°C_per_s": "1.7e+13", "log10_rate_constant_per_s": {"rev-vdW-DF2": [0.2, 2.6, 4.2], "r²SCAN+rVV10": [-0.3, 2.1, 3.8], "optB88-vdW": [0.3, 2.7, 4.3], "RPBE": [0.9, 3.1, 4.7], "range": [1.2, 1.0, 0.9], "range_without_RPBE": [0.6, 0.6, 0.5]}}, "backward": {"rev-vdW-DF2_zero_point_change_to_the_top_eV": -0.04, "rev-vdW-DF2_prefactor_over_the_top_at_300_°C_per_s": "2.4e+13", "log10_rate_constant_per_s": {"rev-vdW-DF2": [-0.2, 2.2, 4.0], "r²SCAN+rVV10": [-0.8, 1.8, 3.6], "optB88-vdW": [-0.4, 2.1, 3.8], "RPBE": [0.8, 3.1, 4.7], "range": [1.6, 1.3, 1.1], "range_without_RPBE": [0.6, 0.4, 0.4]}}}, "in_rev-vdW-DF2": {"apart": {"CH2CHCHC*": "C to 2 Al and 1 Ti; C to 1 Ti; C to 1 Al (×2)", "CHCHCHC*": "C to 2 Al and 1 Ti; C to 2 Al", "H*": "H to 2 Al and 1 Ti"}, "along_the_path": {"before": {"eV_against_the_top_on_the_structures_mesh": -0.88, "parting_C6–H7_Å": 1.11, "bonded": "C to 2 Al and 1 Ti; C to 1 Al"}, "top": {"eV_against_the_top_on_the_structures_mesh": 0.0, "parting_C6–H7_Å": 1.81, "bonded": "C to 2 Al and 1 Ti; C to 2 Al; H to 1 Al"}, "after": {"eV_against_the_top_on_the_structures_mesh": -1.3, "parting_C6–H7_Å": 3.2, "bonded": "C to 2 Al and 1 Ti; C to 2 Al; H to 2 Al and 1 Ti"}}, "at_the_top": {"bonds_to_the_slab_Å": {"C1–Al(s)": [2.05, 2.05], "C1–Ti(s)": [2.06], "C6–Al(s)": [2.06, 2.25], "H7–Al(s)": [1.66]}, "own_bonds_Å": {"C1–C2": 1.43, "C2–H3": 1.1, "C2–C4": 1.39, "C4–H5": 1.1, "C4–C6": 1.43, "C6–H8": 1.1}, "bader_charge_e": -2.96, "bader_charges_e": {"C1": -1.62, "C2": -0.03, "H3": 0.01, "C4": -0.02, "H5": 0.02, "C6": -0.9, "H7": -0.45, "H8": 0.03}, "work_function_eV": {"clean": 4.3, "with_it": 4.16}, "d_band_centre_of_the_bonded_atoms_when_clean_eV": 1.23, "largest_move_of_a_slab_atom_Å": 0.14, "wavenumbers_cm-1": "896i 122 153 195 310 326 346 442 459 521 715 732 891 936 985 1123 1192 1223 1387 1412 1580 2974 2989 3024", "structure_Å": "C1 0.00 0.00 0.64; C2 -0.10 -0.35 2.02; H3 -0.14 0.43 2.79; C4 -0.19 -1.66 2.49; H5 -0.26 -1.77 3.58; C6 -0.14 -2.86 1.73; H7 1.60 -3.38 1.67; H8 -0.24 -3.78 2.33; Ti(s) 0.01 -0.81 -1.26; Al(s) 1.44 1.34 0.06; Al(s) -1.43 1.34 0.04; Al(s) -1.38 -3.08 0.10; Al(s) 1.37 -3.04 0.06"}}, "run_times": ["a search for a fragment's poses with the learned potential PET-MAD (92 atoms): 503 s on 16 vCPUs (AMD EPYC).", "a search for a step's saddles with the learned potential PET-MAD (92 atoms): 550 s on 16 vCPUs (AMD EPYC).", "rev-vdW-DF2 search for a saddle and its ends in our DFT code, with the learned potential PET-MAD choosing the steps, 2 runs (92 atoms): 763 to 2,220 s each on 16 vCPUs (Intel Xeon).", "rev-vdW-DF2 relaxation of a slab in our DFT code (84 atoms): 22 s on 16 vCPUs (AMD EPYC).", "rev-vdW-DF2 single point on a slab in our DFT code, with a search for lower electronic states, 3 runs (84 to 92 atoms): 16 to 384 s each on 16 vCPUs (AMD EPYC, Intel Xeon).", "r²SCAN+rVV10 single point on a slab in our DFT code, with a search for lower electronic states, 2 runs (84 to 92 atoms): 87 to 141 s each on 16 vCPUs (AMD EPYC).", "optB88-vdW single point on a slab in our DFT code, with a search for lower electronic states, 2 runs (84 to 92 atoms): 23 to 38 s each on 16 vCPUs (AMD EPYC).", "RPBE single point on a slab in our DFT code, with a search for lower electronic states, 2 runs (84 to 92 atoms): 21 to 57 s each on 16 vCPUs (AMD EPYC, Intel Xeon).", "searches for saddles and their ends with a learned potential, and not DFT (92 atoms): 7 s on one shared H100.", "rev-vdW-DF2 force constants of an adsorbate by finite differences in our DFT code, 2 runs (92 atoms): 281 to 312 s each on 16 vCPUs (AMD EPYC)."]}